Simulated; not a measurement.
{"formula": "C6H12CaO14P2", "space_group": "P-1", "property": "band gap under pressure", "method": {"name": "r²SCAN+rVV10, from cells of slightly less and more volume with the shape and atoms relaxed, at 0 K", "program": "dft", "known_error": "In our tests of r²SCAN on nine mostly stiff crystals without moments, the gap's dE/d ln V was on average 1.0 eV from the measured one and its dE/dP 7 meV per GPa, though a soft crystal's error per GPa can be many times that."}, "notes": ["Its molecules, chains or layers are only weakly bound to one another, so the modulus, and any slope per GPa, is rough.", "The remaining notes are on the crystal's structure and ground state.", "The gap in r²SCAN+rVV10 is typically 20 to 30% too narrow, by our tests."], "values": {"gap_slope_with_pressure_meV_per_GPa": -95.6, "gap_slope_with_log_volume_eV": 1.71, "least_direct_gap_slope_with_log_volume_eV": 1.33, "hydrostatic_bulk_modulus_GPa": 17.9}, "structure": {"cell": {"a": 5.369, "b": 5.566, "c": 11.431, "alpha": 82.79, "beta": 86.62, "gamma": 85.11}, "sites": [["Ca", "1a", 0, 0, 0], ["H", "2i", 0.0229, 0.0551, 0.6044], ["H", "2i", 0.2432, 0.0128, 0.2893], ["H", "2i", 0.2581, 0.185, 0.7655], ["H", "2i", 0.4061, 0.802, 0.8154], ["H", "2i", 0.4495, 0.1596, 0.866], ["H", "2i", 0.4918, 0.7077, 0.4874], ["C", "2i", 0.0042, 0.6893, 0.6681], ["C", "2i", 0.0787, 0.077, 0.339], ["C", "2i", 0.2285, 0.6035, 0.5985], ["P", "2i", 0.2791, 0.4672, 0.1462], ["O", "2i", 0.0987, 0.5001, 0.2642], ["O", "2i", 0.1769, 0.2907, 0.0784], ["O", "2i", 0.2978, 0.7259, 0.0924], ["O", "2i", 0.2903, 0.3841, 0.5988], ["O", "2i", 0.3079, 0.0821, 0.837], ["O", "2i", 0.3481, 0.776, 0.5378], ["O", "2i", 0.4587, 0.6294, 0.8049]], "relaxed_in": "r²SCAN+rVV10", "starting_structure": "a measured one from the Crystallography Open Database"}, "ground_state": {"method": "r²SCAN+rVV10", "program": "dft", "energy_above_hull_meV_per_atom": 133, "band_gap_eV": 3.72, "magnetic_order": "none"}, "notes_on_the_results": {"notes": ["With 2% less and more volume (steps of 0.02 in ln V), and the shape and atoms relaxed, the pressure changes by +0.38 and −0.33 GPa, which is a bulk modulus of 17.9 GPa. Each 1% of volume changes a by 0.24%, b by 0.12% and c by 0.70%, and the angles too.", "The r²SCAN+rVV10 gap changes by −35 meV when squeezed and by +33 meV when stretched, so dE/d ln V is 1.71 eV and dE/dP is −95.6 meV per GPa.", "The least direct gap changes by −23 meV when squeezed and by +30 meV when stretched, so its dE/d ln V is 1.33 eV and its dE/dP is −74.3 meV per GPa.", "The remaining notes are on the crystal's structure and ground state.", "Its volume ends 7% smaller than in the measured structure from which it began. The calculation leaves out thermal and zero-point expansion."]}, "run_times": {"this_property": ["r²SCAN+rVV10 relaxation in a fixed cell, 11 runs (35 atoms, 128 k-points): from 20 s (1 step) to 92 s (11 steps) on 16 vCPUs (AMD EPYC), summing to 9.4 min.", "r²SCAN+rVV10 single point with band energies, 3 runs (35 atoms, 32 k-points): from 13 s (bands at 57 k-points) to 13 s (bands at 56 k-points) on 16 vCPUs (AMD EPYC), summing to 39 s.", "Together these used 2.7 vCPU-hours."]}}